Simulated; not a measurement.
{"formula": "SiSe2", "space_group": "P2_1/c", "property": "band gap", "method": {"name": "HSE06, without phonons or spin–orbit coupling, but for the values that name the coupling", "program": "dft", "known_error": "In our tests on 150 semiconductors to which it gave 1 to 4 eV, HSE06 missed the measured gap by 0.3 eV on average, and was up to about 1 eV too narrow in ionic ones."}, "notes": ["HSE06's band edges were sought on its k-mesh, at points where the ground state's bands lie at or near their edges, and where its own levels pointed to a narrower gap. So a place that symmetry doesn't fix is usually taken from those bands, and is only rough.", "Coordinates of k are in the reciprocal axes of the conventional cell."], "values": {"band_gap_eV": 3.25, "gap_type": "direct", "valence_top_at": "near k = (0.37, 0.08, −0.5)", "conduction_bottom_at": "near k = (0.37, 0.08, −0.5)", "least_direct_gap_eV": 3.25, "band_gap_with_spin_orbit_eV": 3.24}, "measured": ["Measured on SiSe2 (phase not stated): band gap 2.4 eV."], "structure": {"cell": {"a": 6.303, "b": 16.983, "c": 6.173, "beta": 100.23}, "sites": [["Si", "4e", 0.1231, 0.0644, 0.1221], ["Si", "4e", 0.3649, 0.1951, 0.3578], ["Se", "4e", 0.0084, 0.0488, 0.7525], ["Se", "4e", -0.0024, 0.681, 0.2583], ["Se", "4e", 0.4929, 0.1918, 0.7288], ["Se", "4e", 0.4856, 0.0778, 0.2434]], "relaxed_in": "r²SCAN+rVV10", "starting_structure": "a calculated one from the Materials Cloud three-dimensional crystals database, as copied in the data set Massive Atomic Diversity"}, "ground_state": {"method": "r²SCAN+rVV10", "program": "dft", "energy_above_hull_meV_per_atom": 0, "band_gap_eV": 2.64, "magnetic_order": "none"}, "notes_on_the_results": {"notes": ["The gap with spin–orbit coupling is HSE06's, less the 0.01 eV that the coupling takes from the gap in r²SCAN on this structure."]}, "run_times": {"this_property": ["HSE06 single point with band energies (24 atoms, 16 k-points, bands at 2 k-points): 3.6 min on 32 vCPUs (AMD EPYC).", "r²SCAN single point (24 atoms, 16 k-points): 18 s on 4 vCPUs (AMD EPYC).", "r²SCAN single point (24 atoms, 64 k-points): 23 s on 16 vCPUs (AMD EPYC).", "r²SCAN single point with band energies, 3 runs (24 atoms, 16 k-points): from 13 s (bands at 30 k-points) to 45 s (bands at 63 k-points) on 16 vCPUs, summing to 75 s.", "r²SCAN+SOC single point with band energies (24 atoms, 16 k-points, with a search for the band edges): 47 min on 16 vCPUs (Intel Xeon).", "Together these used 15 vCPU-hours.", "Of these, the runs added for a study of the band edges with spin–orbit coupling used 13 vCPU-hours."]}}